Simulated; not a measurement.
{"formula": "PdCu", "space_group": "R-3m", "property": "Bader charges", "method": {"name": "r²SCAN, with Bader's analysis of the density", "program": "our DFT code", "known_error": "In our tests on over 100 crystals, our DFT code's and VASP's mean charges of an element differed by 0.01 e in the median, and by about 0.3 e at most, in perchlorates, where our DFT code's match a calculation with all the electrons."}, "notes": ["A Bader charge is not an oxidation state: in a salt it's usually smaller, and in an alloy it also counts how the atoms share the space.", "Our own script averages the atoms' charges, and gives any maximum of the density on a bond between two like atoms of a non-metal or metalloid to those atoms.", "Electrons between the atoms, as in an electride, count as an atom's unless the density has a maximum there."], "structure": {"cell": {"a": 2.706, "c": 12.644}, "sites": [["Pd", "3a", 0, 0, 0], ["Cu", "3b", 0, 0, 0.5]], "relaxed_in": "r²SCAN", "starting_structure": "a calculated one from the Alexandria database"}, "values": {"mean_charges_e": {"Pd": -0.21, "Cu": 0.21}, "mean_basin_volumes_Å3": {"Pd": 15.1, "Cu": 11.6}}, "ground_state": {"method": "r²SCAN", "program": "our DFT code", "energy_above_hull_meV_per_atom": 38, "magnetic_order": "none"}, "notes_on_the_results": {"notes": ["The remaining notes are on the crystal's structure and ground state.", "The crystal lies 38 meV per atom above another structure of this formula, a measured one (COD 9008813) in space group Pm-3m."]}, "run_times": {"this_property": ["Our DFT code, r²SCAN single point with Bader charges (2 atoms, 8,788 k-points): 37 s on 4 vCPUs (Intel Xeon)."]}}